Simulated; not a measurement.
{"formula": "Ti2Zn", "space_group": "Cmcm", "property": "Bader charges", "method": {"name": "r²SCAN, with Bader's analysis of the density", "program": "our DFT code", "known_error": "In our tests on over 100 crystals, our DFT code's and VASP's mean charges of an element differed by 0.01 e in the median, and by about 0.3 e at most, in perchlorates, where our DFT code's match a calculation with all the electrons."}, "notes": ["Sites are numbered by element in the order of the structure's list, and are given only where an element's atoms differ by 0.05 e or more.", "A Bader charge is not an oxidation state: in a salt it's usually smaller, and in an alloy it also counts how the atoms share the space.", "Our own script averages the atoms' charges, and gives any maximum of the density on a bond between two like atoms of a non-metal or metalloid to those atoms.", "Electrons between the atoms, as in an electride, count as an atom's unless the density has a maximum there.", "The remaining notes are on the crystal's structure and ground state.", "r²SCAN can give a metal moments that are too large, or that the real one lacks, and can choose the wrong order."], "caution": "The crystal's structure or ground state is in some doubt; see the notes after the results.", "values": {"mean_charges_e": {"Ti": 0.45, "Zn": -0.9}, "charges_of_unlike_sites_e": {"Ti1": 0.66, "Ti2": 0.23}, "mean_basin_volumes_Å3": {"Ti": 14.8, "Zn": 18.6}}, "structure": {"cell": {"a": 2.815, "b": 14.898, "c": 4.594}, "sites": [["Ti", "4c", 0, 0.1101, 0.25], ["Ti", "4c", 0, 0.7821, 0.25], ["Zn", "4c", 0, 0.4486, 0.25]], "relaxed_in": "r²SCAN", "starting_structure": "a calculated one from the Open Quantum Materials Database"}, "ground_state": {"method": "r²SCAN", "program": "our DFT code", "energy_above_hull_meV_per_atom": 31, "magnetic_order": "antiferromagnetic"}, "notes_on_the_results": {"notes": ["The remaining notes are on the crystal's structure and ground state.", "The crystal lies 31 meV per atom above another structure of this formula, one from the Materials Project in space group I4/mmm."]}, "run_times": {"this_property": ["Our DFT code, r²SCAN single point with Bader charges (6 atoms, 972 k-points, spin-polarised): 2.8 min on 4 vCPUs (AMD EPYC)."]}}